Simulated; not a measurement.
{"formula": "Sr4As2O", "space_group": "I4/mmm", "property": "point defect", "of": {"defect": "As vacancy"}, "method": {"name": "DD-RSH-CAM supercell at one k-point, with the atoms held where r²SCAN+rVV10 left them after a search in PBEsol, and corrected for its size", "program": "VASP 6.6.1, with our DFT code for the band gap and the permittivities, and pydefect 0.10.1 for the correction", "known_error": "Seven anion vacancies' levels were 0.2 eV from measured ones on average."}, "notes": ["Charges from +3 to +1 were calculated, in a supercell of 56 atoms whose images lie 9.7 Å apart. There, at one mean-value k-point, away from Γ, VASP relaxed six defect structures with PBEsol, and then, with r²SCAN+rVV10, the best at each charge that the defect held. A relaxation stops, often at its first step in the second functional, once it is predicted to gain under 4 meV more in the first or 8 meV in the second, and that gain is counted. One that runs out of steps may have up to 50 meV left. The size correction (after Kumagai and Oba) uses a static permittivity of 25 to 44 by axis.", "The remaining notes are on the crystal's structure and ground state.", "The gap in r²SCAN+rVV10 is typically 20 to 30% too narrow, by our tests."], "caution": "Some of these results are doubtful; see the notes after them.", "structure": {"cell": {"a": 4.827, "c": 16.284}, "sites": [["Sr", "4c", 0, 0.5, 0], ["Sr", "4e", 0, 0, 0.1731], ["As", "4e", 0, 0, 0.364], ["O", "2a", 0, 0, 0]], "relaxed_in": "r²SCAN+rVV10", "starting_structure": "a calculated one from the Materials Project"}, "values": {"host_band_gap_eV": 2.07, "stable_charges": [3, 2, 1, 0], "further_charges_may_be_stable": true, "transition_levels": [{"charges": "+3/+2", "above_valence_band_eV": 0.24, "below_conduction_band_eV": 1.83}, {"charges": "+2/+1", "above_valence_band_eV": 1.06, "below_conduction_band_eV": 1.01}, {"charges": "+1/0", "above_valence_band_eV": 2.07, "below_conduction_band_eV": 0.0, "kind": "shallow donor"}]}, "ground_state": {"method": "r²SCAN+rVV10", "program": "our DFT code", "energy_above_hull_meV_per_atom": 0, "magnetic_order": "none"}, "notes_on_the_results": {"notes": ["VASP then ran DD-RSH-CAM on three of the defect's structures and on the perfect cell, with the atoms held. Those are the states that were stable in r²SCAN or might become so, and the hybrid hasn't tested any other charge. The valence-band top is the perfect cell's highest level, moved by r²SCAN's step from its k-point to the true top, and the gap of 2.1 eV is DD-RSH-CAM's by our DFT code. DD-RSH-CAM's share of exact exchange falls from 100% at short range to 15% at long range, which is the inverse of the crystal's electronic permittivity, and is half way between at 0.4 Å.", "As the Fermi level rises through the gap, the defect's charge goes from +3 to +2, then +1, then 0. (+3/+2) lies 0.24 eV above the valence-band top and 1.83 eV below the conduction-band bottom. (+2/+1) lies 1.06 eV above the valence-band top and 1.01 eV below the conduction-band bottom. (+1/0) is shallow: no supercell had that charge, and a hydrogen-like model with a calculated band mass of 0.3 free-electron masses binds it by under 0.01 eV. No negative state was found to be stable in the gap.", "Counting from the valence-band top, the study from r²SCAN+rVV10's energies, in HSE06's gap of 1.8 eV, has (+3/+2) at 0.05 eV; (+2/+1) at 0.91 eV; (+1/0) shallow, under 0.01 eV from the conduction-band bottom by a hydrogen-like model. That puts (+3/+2) 1.78 eV and (+2/+1) 0.92 eV below HSE06's conduction-band bottom.", "At a charge of +3, its 9 nearest Sr (at first 3.11 to 3.47 Å away) move about 0.2 Å outwards. At a charge of +2, with one unpaired electron, its 9 nearest Sr (at first 3.11 to 3.47 Å away) move about 0.15 Å outwards. At a charge of +1, its 9 nearest Sr (at first 3.11 to 3.47 Å away) move about 0.1 Å outwards.", "No run was made at a charge of 0, so a deeper state there isn't ruled out. No run was made at a negative charge, since the search stops where PBEsol shows no level of the defect's own for more electrons, so such a state isn't ruled out. That near the valence-band top, and at so high a charge, (+3/+2) may not lie in the gap at all, given the error of the correction for the cell's size. No search was made for a distortion that traps its electron on the host's atoms, and one so light is taken to stay free.", "A shallow level's depth isn't the hybrid's own, since the model takes its mass and permittivity from the study in r²SCAN. In our tests on nine oxides of Zn, Cd or main-group metals, DD-RSH-CAM's gap was always wider than the measured one, by 0.7 eV on average. So this gap may be too wide, and levels may lie nearer one edge or both than is given."]}, "run_times": {"this_property": ["Our DFT code, r²SCAN DFPT permittivity and Born charges with their ground state (7 atoms, 72 k-points, further k-points of its own for the field's response): 35 s on 4 vCPUs (AMD EPYC).", "Our DFT code, RPA@r²SCAN dielectric matrix at one q-point with its ground state (7 atoms, 9 k-points, 791 empty bands, 150 eV screening cutoff): 12 s on 16 vCPUs (AMD EPYC).", "Our DFT code, DD-RSH-CAM single point (7 atoms, 75 k-points): 25 s on 16 vCPUs (AMD EPYC).", "Our DFT code, DD-RSH-CAM's screened stand-in single point with band energies (7 atoms, 75 k-points, bands at 1 k-point): 36 s on 16 vCPUs (AMD EPYC).", "Our DFT code, r²SCAN single point, 2 runs (7 atoms): 6 s (75 k-points) and 7 s (243 k-points) on 4 vCPUs (AMD EPYC).", "Our DFT code, r²SCAN single point with band energies, 2 runs (7 atoms, 75 k-points): 6 s (bands at 6 k-points) and 13 s (bands at 39 k-points) on 4 vCPUs (AMD EPYC).", "Our DFT code, HSE06 single point with band energies (7 atoms, 75 k-points, bands at 1 k-point): 24 s on 16 vCPUs (AMD EPYC).", "Our DFT code, r²SCAN single point with band energies (7 atoms, 147 k-points, bands at 4 k-points): 8 s on 4 vCPUs (AMD EPYC).", "Our DFT code, r²SCAN DFPT Γ-point phonons, permittivity and Born charges with their ground state (7 atoms, 72 k-points, further k-points of its own for the field's response): 18 s on 16 vCPUs (AMD EPYC).", "Our DFT code, r²SCAN DFPT Γ-point phonons with their ground state (7 atoms, 392 k-points): 32 s on 16 vCPUs (AMD EPYC).", "pydefect, finite-size charge corrections, 12 runs: 2 to 3 s each on 4 vCPUs (AMD EPYC), summing to 30 s.", "Its runs, timed or not, include those on the perfect crystal, and the semilocal search for the defect's structures."]}}